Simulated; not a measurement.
{"formula": "Li5NCl2", "space_group": "R-3m", "property": "effective masses", "method": {"name": "r²SCAN without spin–orbit coupling or phonons, as the bare bands' conductivity masses, averaged over each edge's carriers at 300 K", "program": "The DFT code and BoltzTraP2 26.3.1", "known_error": "In our tests against HSE06 with spin–orbit coupling, r²SCAN's mean masses were 8% off for the electrons of 12 semiconductors and 13% off for the holes of nine, which were mostly too light."}, "notes": ["A carrier's mass is the harmonic mean over directions.", "The distance to the next band is the least at one k-point, among the states within 0.1 eV of the edge.", "Values are capped at 50 mₑ. A heavier mass is only rough, and the interpolation's noise can make it far too light.", "Coordinates of k are in the reciprocal axes of the conventional cell.", "The remaining notes are on the crystal's structure and ground state.", "The gap in r²SCAN is typically 20 to 30% too narrow, by our tests."], "values": {"electron_mass_mₑ": 0.48, "electron_masses_by_direction_mₑ": {"in the ab plane": 0.53, "along c": 0.4}, "electron_density_of_states_mass_mₑ": 1.0, "effective_density_of_conduction_states_at_300_K_per_cm3": 2.6e+19, "conduction_bottom_at": "zone-boundary point k = (0.5, 0, 0.5)", "distance_to_the_next_conduction_band_eV": 1.82, "hole_mass_mₑ": 1.5, "hole_masses_by_direction_mₑ": {"in the ab plane": 0.99, "along c": "over 50"}, "hole_density_of_states_mass_mₑ": 4.2, "effective_density_of_valence_states_at_300_K_per_cm3": 2.2e+20, "valence_top_at": "zone-boundary point k = (0, 0, 1.5)", "distance_to_the_next_valence_band_eV": 0.0}, "structure": {"cell": {"a": 3.623, "c": 28.568}, "sites": [["Li", "3a", 0, 0, 0], ["Li", "6c", 0, 0, 0.1741], ["Li", "6c", 0, 0, 0.4333], ["N", "3b", 0, 0, 0.5], ["Cl", "6c", 0, 0, 0.2817]], "relaxed_in": "r²SCAN", "starting_structure": "a calculated one from the Materials Project"}, "ground_state": {"method": "r²SCAN", "program": "dft", "energy_above_hull_meV_per_atom": 0, "magnetic_order": "none"}, "notes_on_the_results": {"notes": ["Holes, whose edge lies at the zone-boundary point k = (0, 0, 1.5): 0.99 mₑ in the ab plane and 5000 along c, with a harmonic mean of 1.48. Their density-of-states mass, with all bands and valleys, is 4.22 mₑ. Two bands meet at the edge."]}, "run_times": {"this_property": ["r²SCAN single point with band energies, 4 runs (8 atoms, 100 k-points): from 5 s (bands at 66 k-points) to 11 s (bands at 187 k-points) on 4 vCPUs (AMD EPYC), summing to 31 s.", "r²SCAN single point with band energies, 2 runs (8 atoms, 100 k-points, bands at 320 k-points): 6 to 7 s each on 16 vCPUs (AMD EPYC).", "BoltzTraP2, band interpolation and Boltzmann transport (8 atoms, 3 bands, 495 irreducible k-points): 45 s on 4 vCPUs (AMD EPYC).", "Together these used 8.5 vCPU-minutes."]}}